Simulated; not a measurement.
{"formula": "LiTlReBr6", "space_group": "P-31c", "property": "relaxed structure and formation energy", "method": {"name": "r²SCAN+rVV10", "program": "our DFT code"}, "notes": ["A learned potential took the relaxation's first steps, and DFT finished it. No distortion of lower symmetry was looked for, except any that an order of spins or orbitals brings, so the crystal may be unstable against one.", "The values with spin–orbit coupling rest on a further run, with no atom moved and the spins started along c. All the others leave it out. In our tests on six compounds, our DFT code and VASP differed by 0.01 eV per atom on average in the coupling's effect on the formation energy.", "The hull is built from a list of measured and predicted phases of these elements, in the same method. Most of those were relaxed by a learned potential and then loosely by DFT, which in a few left the potential's cell as it was.", "In our tests the cohesive energies of 22 transition metals missed by 0.4 eV per atom on average, and a compound carries its elements' errors in proportion.", "Without spin–orbit coupling, which lowers free atoms of Tl, Pb, Bi and Po, the cohesive energy is too high.", "The formation energy is relative to bcc Li, hcp Tl, hcp Re and solid Br₂.", "Our list of phases has no other structure of this formula, so none was compared.", "Its gap is called direct or indirect in the zone of the magnetic cell, which is twice as large as the crystal's primitive cell and folds its bands.", "Without a U, the gap in r²SCAN+rVV10 of a compound with moments on an open d shell can be several times too narrow.", "With spin–orbit coupling a gap in r²SCAN+rVV10 is usually too narrow, so it needn't be nearer the real one than the gap without.", "The magnetic orders were compared without spin–orbit coupling, which is strong on Re, and can change which is lowest.", "r²SCAN+rVV10 can choose the wrong magnetic order, or give one to a crystal that really has none."], "caution": "Some of these results are doubtful; see the notes after them.", "structure": {"cell": {"a": 6.783, "c": 13.984}, "sites": [["Li", "2c", "1/3", "2/3", 0.25], ["Tl", "2b", 0, 0, 0], ["Re", "2d", "2/3", "1/3", 0.25], ["Br", "12i", 0.0195, 0.378, 0.6452]], "relaxed_in": "r²SCAN+rVV10", "before_relaxation": {"source": "a calculated one from the Alexandria database", "space_group": "P-31c", "cell": {"a": 6.924, "c": 14.414}, "sites": [["Li", "2c", "1/3", "2/3", 0.25], ["Tl", "2b", 0, 0, 0], ["Re", "2d", "2/3", "1/3", 0.25], ["Br", "12i", 0.0229, 0.3813, 0.648]]}}, "values": {"formation_energy_eV_per_atom": -0.813, "energy_above_hull_meV_per_atom": 60, "cohesive_energy_eV_per_atom": 3.13, "band_gap_eV": 1.65, "gap_is_direct": false, "least_direct_gap_eV": 1.69, "density_g_per_cm3": 5.23, "volume_Å3_per_atom": 30.96, "magnetic_order": "antiferromagnetic", "kind_of_order_is_decided_in_this_method": true, "net_moment_μB_per_formula_unit": 0.0, "formation_energy_with_spin_orbit_eV_per_atom": -0.785, "band_gap_with_spin_orbit_eV": 1.44, "dimensions_of_bonding": 3, "is_polar": false, "nearest_neighbours_Å": {"Re–Br": 2.52, "Li–Br": 2.69, "Tl–Br": 3.22}, "neighbours": {"Li": "6 Br at 2.69 Å [LiBr₆ octahedron, angles 79 to 95°]", "Tl": "6 Br at 3.22 Å [TlBr₆ octahedron, angles 84 to 96°]", "Re": "6 Br at 2.52 Å [ReBr₆ octahedron, angles 86 to 95°]", "Br": "1 Re at 2.52 Å, 1 Li at 2.69 Å and 1 Tl at 3.22 Å"}, "shortest_distances_of_other_pairs_Å": {"Li–Re": 3.92}, "lowest_mixture_of_other_formulas": [{"formula": "Li2ReBr6", "space_group": "P-31m", "share_of_atoms": 0.5, "formation_energy_eV_per_atom": -1.023, "structure_is_from": "our own calculations"}, {"formula": "Tl2ReBr6", "space_group": "Fm-3m", "share_of_atoms": 0.5, "formation_energy_eV_per_atom": -0.724, "structure_is_from": "our own calculations"}], "energy_above_that_mixture_meV_per_atom": 60}, "notes_on_the_results": {"notes": ["Through its 6 Br, Li shares edges with 3 Re, and corners with 6 Tl. Through its 6 Br, Tl shares corners with 6 Li and 6 Re. Through its 6 Br, Re shares edges with 3 Li, and corners with 6 Tl.", "Its band edges weren't searched for again with spin–orbit coupling, so its gap with that may be too wide."], "on_the_method": {"known_error": "On compounds with a large volume per atom in our tests, it missed measured formation enthalpies by 0.06 eV per atom and volumes by 1.7% on average. Its competing phases and elements may have used any of our builds. Put on one zero, their energies agreed within 0.13 meV per atom in nine of ten, but about one magnetic run in fifty ended in another state."}}, "run_times": {"relaxation_and_ground_state": ["The learned potential PET-MAD, first guess at the structure, which DFT may not use (18 atoms): 18 s on 4 vCPUs (AMD EPYC).", "Our DFT code, r²SCAN+rVV10 single point, 4 runs (18 atoms, 32 k-points): from 12 s (light settings) to 37 s (spin-polarised, light settings) on 4 vCPUs (Intel Xeon), summing to 1.8 min.", "Our DFT code, r²SCAN+rVV10 single point, 4 runs (36 atoms, 16 k-points, spin-polarised, light settings): 17 to 31 s each on 16 vCPUs (Intel Xeon), summing to 1.7 min.", "Our DFT code, r²SCAN+rVV10 relaxation, 4 runs (spin-polarised): from 6 s (18 atoms, 75 k-points, 2 steps) to 85 s (36 atoms, 54 k-points, 4 steps) on 16 vCPUs, summing to 2.1 min.", "Our DFT code, r²SCAN+rVV10 single point with band energies, 3 runs (36 atoms, spin-polarised): from 34 s (6 k-points, bands at 12 k-points) to 3.4 min (54 k-points, bands at 64 k-points) on 16 vCPUs (Intel Xeon), summing to 5.9 min.", "Our DFT code, r²SCAN+rVV10+SOC single point with band energies (36 atoms, 6 k-points, bands at 12 k-points): 40 s on 16 vCPUs (AMD EPYC).", "Together these used 2.9 vCPU-hours."]}}